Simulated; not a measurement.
{"series": "Interstitial He at the dislocations of 4H-SiC", "what_changes": "the dislocation", "about": "These values are gathered from the members' own records, and the series may have further members that aren't given here. A pair of members is compared in the methods that have both. The methods disagree on it if two put it in opposite orders, each by more than any stated margin, and it's otherwise too close to tell if one is within that margin. Signs are counted likewise. A percentage is null where the mean size is within the margin. Agreement between methods doesn't show that they're right.", "quantities": [{"quantity": "the binding energy at the best place found, with the Fermi level at mid-gap unless a note says otherwise, in eV (positive for attraction)", "methods_and_checks": ["Plane-wave PAW DFT, on periodic arrays of dislocations 1 to 4 nm apart. r²SCAN relaxed the structures, and the other methods are single points. This kind of calculation missed its small check against measurements. In Si, r²SCAN binds neutral O 44% and neutral B 90% more strongly than measured, and neutral Au 53% more weakly, though measurements average over sites. A weaker check of sites, mostly against images of nitride alloys, passed with 9 of 10: in eight cases in GaN, AlN and diamond (four from one experiment) r²SCAN puts the solute on the observed side of the core, as its size alone would, and in GaN it picks the dislocation that gathers more Al, but not the one that gathers more Mg. Binding energies in other hosts, and the charge levels, are unchecked."], "members": [{"member": "basal 30° Shockley partial (C core)", "r²SCAN": 1.29, "HSE06": 1.26, "dielectric-dependent r²SCAN hybrid": 1.29}, {"member": "basal 30° Shockley partial (Si core)", "r²SCAN": 0.63, "HSE06": 0.61, "dielectric-dependent r²SCAN hybrid": 0.62}, {"member": "basal 90° Shockley partial (C core; double period)", "r²SCAN": 0.63, "HSE06": 0.61, "dielectric-dependent r²SCAN hybrid": 0.63}, {"member": "basal 90° Shockley partial (C core; single period)", "note": "Its record lists doubts.", "r²SCAN": 0.68, "HSE06": 0.66, "dielectric-dependent r²SCAN hybrid": 0.68}, {"member": "basal 90° Shockley partial (Si core; double period)", "r²SCAN": 0.59, "HSE06": 0.57, "dielectric-dependent r²SCAN hybrid": 0.59}, {"member": "basal 90° Shockley partial (Si core; single period)", "note": "Its record lists doubts.", "r²SCAN": 0.61, "HSE06": 0.59, "dielectric-dependent r²SCAN hybrid": 0.61}, {"member": "Frank partial of vacancy type (C core)", "note": "Its record lists doubts.", "r²SCAN": 0.64, "dielectric-dependent r²SCAN hybrid": 0.62}, {"member": "Frank partial of vacancy type (Si core)", "note": "Its record lists doubts.", "r²SCAN": 1.42, "HSE06": 1.38, "dielectric-dependent r²SCAN hybrid": 1.41}, {"member": "threading edge (a-type) dislocation", "note": "In r²SCAN the clean cell would itself take up charge at that Fermi level, so the neutral line isn't the true reference there. Its record lists other doubts.", "r²SCAN": 1.54, "HSE06": 1.51, "dielectric-dependent r²SCAN hybrid": 1.55}]}]}